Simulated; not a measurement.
{"formula": "C12H9Br2NO2S", "space_group": "P-1", "property": "refractive index and optical absorption", "method": {"name": "r²SCAN+rVV10 by independent particles, moved to HSE06's gap, without excitons, local fields, phonons or spin–orbit coupling", "program": "dft", "known_error": "In our tests on three crystals of molecules or rare-gas atoms the refractive index was 6 to 9% too high, partly because their relaxed cells are denser than the measured ones."}, "notes": ["Local fields, which are strong in a molecule or a molecular ion, would lower the index most along its bonds, and can halve the birefringence, though they hardly changed a carbonate's.", "The onsets rest on HSE06's gap, which is too narrow in such crystals, and leave out excitons, which lower a real edge and so take back much of that error, or reverse it. In our two tests, that gap lay 0.3 and 0.4 eV above the measured edge of absorption.", "The remaining notes are on the crystal's structure and ground state.", "In a crystal of molecules, the gap in r²SCAN+rVV10 was typically 35 to 45% narrower than by G₀W₀ in our tests."], "values": {"refractive_index_at_long_wavelengths": 1.82, "electronic_permittivity": 3.31, "refractive_index_at_589_nm": 1.87, "refractive_index_at_589_nm_by_polarisation": {"at 50° from a": 1.75, "at 40° from a": 1.8, "at 42° from c": 2.04}, "birefringence_at_long_wavelengths": 0.265, "birefringence_at_589_nm": 0.289, "abbe_number": 23, "onset_of_direct_absorption_at_1_per_μm_eV": 4.25, "onset_above_band_gap_eV": 0.03, "onset_of_direct_absorption_at_10_per_μm_eV": 4.67, "direct_absorption_at_589_nm_per_μm": 0, "efficiency_of_an_ideal_solar_cell_0.5_μm_thick_by_direct_absorption_percent": 0.0}, "structure": {"cell": {"a": 7.776, "b": 8.35, "c": 10.303, "alpha": 78.63, "beta": 84.92, "gamma": 72.6}, "sites": [["C", "2i", 0.0389, 0.3763, 0.1688], ["C", "2i", 0.0826, 0.7714, 0.0122], ["C", "2i", 0.0998, 0.1798, 0.0132], ["C", "2i", 0.1432, 0.5766, 0.8576], ["C", "2i", 0.1584, 0.2556, 0.1028], ["C", "2i", 0.2034, 0.6494, 0.9483], ["C", "2i", 0.189, 0.9211, 0.6061], ["C", "2i", 0.2135, 0.0785, 0.5522], ["C", "2i", 0.249, 0.7923, 0.5314], ["C", "2i", 0.2966, 0.1105, 0.4297], ["C", "2i", 0.3283, 0.8225, 0.4064], ["C", "2i", 0.3542, 0.9819, 0.353], ["H", "2i", 0.0899, 0.4349, 0.2359], ["H", "2i", 0.1306, 0.8252, 0.0842], ["H", "2i", 0.1253, 0.898, 0.7028], ["H", "2i", 0.1963, 0.0878, 0.962], ["H", "2i", 0.2385, 0.4805, 0.8094], ["H", "2i", 0.232, 0.6674, 0.5697], ["H", "2i", 0.3203, 0.2328, 0.3941], ["H", "2i", 0.3448, 0.6102, 0.9704], ["H", "2i", 0.5313, 0.0864, 0.825], ["O", "2i", 0.4228, 0.3206, 0.1985], ["O", "2i", 0.4896, 0.1699, 0.0075], ["N", "2i", 0.439, 0.0103, 0.2279], ["S", "2i", 0.3905, 0.1995, 0.1294], ["Br", "2i", 0.1304, 0.2596, 0.6493], ["Br", "2i", 0.3985, 0.6414, 0.3093]], "relaxed_in": "r²SCAN+rVV10", "starting_structure": "a measured one from the Crystallography Open Database"}, "ground_state": {"method": "r²SCAN+rVV10", "program": "dft", "energy_above_hull_meV_per_atom": 306, "magnetic_order": "none"}, "notes_on_the_results": {"notes": ["Every transition is moved up by 0.77 eV, which makes the least direct gap 4.22 eV, as in HSE06. That is also its band gap.", "The transition across r²SCAN+rVV10's least direct gap, at Γ, is forbidden or nearly so: its Kane energy 2|p|²/m is under 0.01 eV. The first transition at that point whose mean Kane energy is 1 eV or more lies 0.75 eV higher.", "Some polarisation reaches 1 per μm at 4.23 eV, and at 4.67 eV all of them do, a spread of 0.44 eV. The first polarisation lies at 22° from c and the last at 14° from a, 79° apart.", "Up to 11 eV, the mean ε₂, smoothed by 0.1 eV, has peaks of 3.1 at 5.0 eV, 5.2 at 5.5 eV, 3.8 at 9.4 eV and 4.1 at 10.4 eV.", "The remaining notes are on the crystal's structure and ground state.", "Its volume ends 7% smaller than in the measured structure from which it began. The calculation leaves out thermal and zero-point expansion."]}, "run_times": {"this_property": ["HSE06 single point with band energies (54 atoms, 12 k-points, bands at 6 k-points): 29 s on 32 vCPUs (Intel Xeon).", "r²SCAN+rVV10 single point with independent-particle optics (54 atoms, 36 k-points, 237 bands, k·p interpolation between the k-points): 92 s on 16 vCPUs (Intel Xeon).", "r²SCAN+rVV10 single point with independent-particle optics (54 atoms, 36 k-points, 1 k-point for the optics, 79 empty bands): 42 s on 16 vCPUs (Intel Xeon).", "Together these used 51 vCPU-minutes."]}}